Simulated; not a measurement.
{"title": "PH₃(g) + Cl* → PH₂* + HCl(g), at a surface Ga atom at the trench's edge on GaAs(001)-β2(2×4)", "sort": "exchange with a surface group", "process": "epitaxy on GaAs from the vapour, or its doping, pretreatment or contamination", "equation": "PH₃(g) + Cl* → PH₂* + HCl(g)", "surface": "GaAs(001)-β2(2×4): two As dimers on top and one in a trench. It is clean but for the reacting site. The site is a threefold atom at the trench's edge and the dimer atom that it bears (Ga and As), of which the first bears Cl and the second H. The step takes place at the first of those two atoms. In the equation, * marks a group on the surface.", "molecules": ["phosphine"], "series": [{"series": "exchange with a surface group, as the reaction changes (crystal: GaAs; face: (001)-β2(2×4); cover of the other sites: none; other atom's group: H; at a surface Ga atom at the trench's edge)", "what_changes": "the reaction", "here": "PH₃(g) + Cl* → PH₂* + HCl(g)"}, {"series": "exchange with a surface group, as the crystal changes (reaction: PH₃(g) + Cl* → PH₂* + HCl(g); face: (001)-β2(2×4); cover of the other sites: none; site: a threefold atom at the trench's edge and the dimer atom that it bears; other atom's group: H)", "what_changes": "the crystal", "here": "GaAs, at a surface Ga atom at the trench's edge"}], "method": {"slab": "The slab has 7 atomic layers, and was built at the bulk's r²SCAN+rVV10 lattice constants. Its lowest two layers are held, as is the underside's ending of H on three dangling bonds in four. The top's reconstruction and cover were chosen, and weren't tested against others. For this record DFT relaxed all but the 56 held atoms of the slab's 126 (Ga₄₄As₅₆H₂₅Cl), in a periodic cell of 15.97 by 15.97 Å at 90° (2.55 nm²) that is 22.5 Å high.", "dft": "Plane-wave PAW DFT in our DFT code, with a cutoff of 510 eV (around which the plane waves fade out), the single k-point (0.25, 0.25), Gaussian smearing of 0.02 eV and a dipole correction. Each gas is one molecule in a box, at the same cutoff. Structures were converged on r²SCAN+rVV10's own forces, to 0.03 eV/Å unless a doubt says otherwise, by our optimiser, in which a learned potential only chooses the next point. Each energy is then a single point with a search for lower electronic states, magnetic ones included. The values in HSE06-D3(BJ), rev-vdW-DF2, RPBE and ωB97M-V are such single points on r²SCAN+rVV10's structures, and not those methods' own minima or saddles. RPBE has no dispersion term, so can put a state that dispersion binds, as it does a large adsorbed molecule, far too high.", "search": "Paths were searched with the potential PET-MAD (PET-MAD-S 1.6, learned from r²SCAN without spin), with D3(BJ) added. From 2 choices of reacting atoms it relaxed 106 poses with the bonds half made, tried to climb from 14 of them to saddles, and drove the bonds from 10 other starts, and found 12 paths, repeats included. A first search, which drew the gas to the group's own site, gave a higher path. This one drew it to the bare atoms beside that site. One of the lowest paths was then tried in DFT. Each saddle has a negative curvature in DFT, and was followed down on both sides. A lower path, or another reaction altogether, may exist. Any barrier between the gas and the path's start wasn't searched for in DFT.", "zero_point_terms": "They are harmonic, from the vibrations of 13 atoms at and around the reacting bonds, with all the others held. Each is for r²SCAN+rVV10's own states, and needn't suit a method whose value is between others.", "warnings": "The optimiser's points go through the program's interface for dynamics, which can warn of a trajectory's energy whenever the search jumps to an unrelated structure. A real change of electronic state at a given structure shows against its single point, and is then listed as a doubt."}, "known_errors": ["This sort of step hasn't been checked against measurements. Where 17 of our saddles' energies from the gas were set against experiments, mostly for small molecules on silicon and metals, r²SCAN+rVV10 was off by 0.38 eV on average (70% of their mean size), and too low in 16. On the same structures the error was 0.30 eV (55%) in rev-vdW-DF2, 0.28 eV (51%) in RPBE.", "In 94 random steps of this kind, a second search with two to four times the tries found a path more than 0.1 eV lower, or one with no barrier, in 6, where barriers averaged 1.0 eV. Six slower ones hadn't ended, and neither search can find a mechanism that wasn't among its routes.", "On our structures, mostly of non-metals, VASP's single points repeated 133 of r²SCAN+rVV10's barriers to 0.008 eV on average (1% of their mean size), and 159 reaction energies to 0.012 eV (1%). A finer k-mesh moved such values by under 0.01 eV on average (under 1%), and by 0.17 eV at most.", "Energies are electronic ones, extrapolated to no smearing, with no zero-point, thermal or entropy terms and no spin–orbit coupling. They hold for this slab and coverage, and the slab's size wasn't varied for this case."], "doubts": ["Some of these results are doubtful; see the notes after them."], "reacting_bonds": {"site_and_mechanism": "the molecule's H atom bonds to the surface group's Cl atom, and the rest of the molecule stays on the surface", "bonds_to_form": ["H128–Cl126"], "bonds_to_break": ["P127–H128"], "pairs_that_the_search_drew_together": ["P127–Ga11"], "bonds_free_to_break_or_stay": ["Ga14–Cl126"]}, "outcome": "One saddle was found on the path. The path's largest rise is from the adsorbed complex to the products apart.", "values": [{"quantity": "barrier", "definition": "The energy of the saddle less that of the adsorbed complex. The path itself starts 0.63 eV above the latter, and no barrier between those two was calculated.", "eV": {"r²SCAN+rVV10": 2.1, "HSE06-D3(BJ)": 2.16, "rev-vdW-DF2": 1.89, "RPBE": 1.93, "ωB97M-V": 2.37}, "agreement": "The slab's 4 methods with dispersion span 0.48 eV, or 23% of r²SCAN+rVV10's value.", "zero_point_term_to_add_eV": {"r²SCAN+rVV10": -0.15}}, {"quantity": "saddle's energy from the gas", "definition": "The energy of the saddle less that of the reactants apart. It's negative where the saddle lies below the gas's level.", "eV": {"r²SCAN+rVV10": 1.12, "HSE06-D3(BJ)": 1.06, "rev-vdW-DF2": 1.12, "RPBE": 1.7, "ωB97M-V": 1.42}, "agreement": "The slab's 4 methods with dispersion agree on the sign, and span 0.36 eV, or 32% of r²SCAN+rVV10's value. RPBE, without dispersion, has the same sign as r²SCAN+rVV10.", "zero_point_term_to_add_eV": {"r²SCAN+rVV10": -0.06}}, {"quantity": "reverse barrier", "definition": "The energy of the saddle less that of the path's end.", "eV": {"r²SCAN+rVV10": 0.4, "HSE06-D3(BJ)": 0.46, "rev-vdW-DF2": 0.38, "RPBE": 0.45, "ωB97M-V": 0.64}, "agreement": "The slab's 4 methods with dispersion span 0.26 eV, or 65% of r²SCAN+rVV10's value.", "zero_point_term_to_add_eV": {"r²SCAN+rVV10": -0.08}}, {"quantity": "largest rise", "definition": "Each method's own largest rise from one state to a later one, between the reactants and the products, among the states that it calculated. In r²SCAN+rVV10 it's from the adsorbed complex to the products apart.", "eV": {"r²SCAN+rVV10": 2.27, "HSE06-D3(BJ)": 2.32, "rev-vdW-DF2": 1.96, "RPBE": 1.93, "ωB97M-V": 2.37}, "agreement": "The slab's 4 methods with dispersion span 0.41 eV, or 18% of r²SCAN+rVV10's value.", "zero_point_term_to_add_eV": {"r²SCAN+rVV10": -0.11}}, {"quantity": "adsorption energy", "definition": "The energy of the adsorbed complex less that of the reactants apart. It's negative where the gas binds, before it reacts. Only places near the reacting sites were searched.", "eV": {"r²SCAN+rVV10": -0.97, "HSE06-D3(BJ)": -1.1, "rev-vdW-DF2": -0.77, "RPBE": -0.23, "ωB97M-V": -0.95}, "agreement": "The slab's 4 methods with dispersion agree on the sign, and span 0.33 eV, or 34% of r²SCAN+rVV10's value. RPBE, without dispersion, has the same sign as r²SCAN+rVV10.", "zero_point_term_to_add_eV": {"r²SCAN+rVV10": 0.08}}, {"quantity": "reaction energy", "definition": "The energy of the products apart less that of the reactants apart. It's negative where the step releases energy. The surface after was relaxed from this path's end, and may not be in its lowest form.", "eV": {"r²SCAN+rVV10": 1.29, "HSE06-D3(BJ)": 1.22, "rev-vdW-DF2": 1.19, "RPBE": 1.29, "ωB97M-V": 1.36}, "agreement": "The slab's 4 methods with dispersion agree on the sign, and span 0.17 eV, or 13% of r²SCAN+rVV10's value. RPBE, without dispersion, has the same sign as r²SCAN+rVV10.", "zero_point_term_to_add_eV": {"r²SCAN+rVV10": -0.03}}, {"quantity": "reaction energy to the lowest product found", "definition": "The same equation's energy, to the lowest product of a separate search over sites and conformers, which a learned potential proposed and DFT relaxed. This case's series take this value. In it Ga11 is bonded to As2, As23 and As27; Ga14 is bonded to P127, As31, As27 and As4; P127 is bonded to H129, H130 and Ga14.", "eV": {"r²SCAN+rVV10": 0.66, "HSE06-D3(BJ)": 0.56, "rev-vdW-DF2": 0.62, "RPBE": 0.7, "ωB97M-V": 0.66}, "agreement": "The slab's 4 methods with dispersion agree on the sign, and span 0.10 eV, or 15% of r²SCAN+rVV10's value. RPBE, without dispersion, has the same sign as r²SCAN+rVV10."}, {"quantity": "reaction energy before anything leaves", "definition": "The energy of the path's end less that of the reactants apart.", "eV": {"r²SCAN+rVV10": 0.72, "HSE06-D3(BJ)": 0.6, "rev-vdW-DF2": 0.74, "RPBE": 1.25, "ωB97M-V": 0.78}, "agreement": "The slab's 4 methods with dispersion agree on the sign, and span 0.18 eV, or 25% of r²SCAN+rVV10's value. RPBE, without dispersion, has the same sign as r²SCAN+rVV10.", "zero_point_term_to_add_eV": {"r²SCAN+rVV10": 0.01}}, {"quantity": "desorption energy of what leaves", "definition": "The energy of the products apart less that of the path's end. It includes the surface's relaxation afterwards, and no barrier to it was searched for.", "eV": {"r²SCAN+rVV10": 0.57, "HSE06-D3(BJ)": 0.62, "rev-vdW-DF2": 0.45, "RPBE": 0.04, "ωB97M-V": 0.58}, "agreement": "The slab's 4 methods with dispersion agree on the sign, and span 0.17 eV, or 30% of r²SCAN+rVV10's value. RPBE, without dispersion, has the same sign as r²SCAN+rVV10.", "zero_point_term_to_add_eV": {"r²SCAN+rVV10": -0.04}}], "rate_constants": {"about": "log₁₀ of rates in s⁻¹ over one saddle at one site, by harmonic transition-state theory. Each takes its method's energies, and r²SCAN+rVV10's quantum vibrations of the atoms that the zero-point terms cover, with those under 50 cm⁻¹ raised to that. The spread is that of the methods with dispersion. It isn't the whole error, since tunnelling, other paths, anharmonic motion and the other atoms' entropy are left out. None is given where a barrier is too low for the theory, or from a molecule that the method binds by under 3kT. They haven't been checked against measurements, and aren't rates of growth or etching.", "tables": [{"of": "From the gas over the saddle. It's for a free site and an ideal gas at 1 Torr, and holds while adsorbed molecules mostly desorb again. None is given where they would mostly fill the site. The products lie above this saddle, so the whole step can be far slower.", "rates": [{"celsius": 400, "log10_per_second": {"r²SCAN+rVV10": -6.0, "HSE06-D3(BJ)": -5.6, "rev-vdW-DF2": -6.0, "RPBE": -10.3, "ωB97M-V": -8.3}, "spread_in_decades": 2.7}, {"celsius": 550, "log10_per_second": {"r²SCAN+rVV10": -4.4, "HSE06-D3(BJ)": -4.1, "rev-vdW-DF2": -4.4, "RPBE": -7.9, "ωB97M-V": -6.3}, "spread_in_decades": 2.2}, {"celsius": 700, "log10_per_second": {"r²SCAN+rVV10": -3.3, "HSE06-D3(BJ)": -3.0, "rev-vdW-DF2": -3.3, "RPBE": -6.3, "ωB97M-V": -4.9}, "spread_in_decades": 1.9}]}, {"of": "From the adsorbed complex over the saddle. The molecule can desorb instead, so this doesn't rank gases by how readily they react. The products lie above this saddle, so the whole step can be far slower.", "rates": [{"celsius": 400, "log10_per_second": {"r²SCAN+rVV10": -2.0, "HSE06-D3(BJ)": -2.5, "rev-vdW-DF2": -0.5, "RPBE": null, "ωB97M-V": -4.1}, "spread_in_decades": 3.6}, {"celsius": 550, "log10_per_second": {"r²SCAN+rVV10": 0.7, "HSE06-D3(BJ)": 0.3, "rev-vdW-DF2": 2.0, "RPBE": null, "ωB97M-V": -1.0}, "spread_in_decades": 3.0}, {"celsius": 700, "log10_per_second": {"r²SCAN+rVV10": 2.6, "HSE06-D3(BJ)": 2.2, "rev-vdW-DF2": 3.6, "RPBE": null, "ωB97M-V": 1.1}, "spread_in_decades": 2.5}]}, {"of": "Backwards from the path's end over the saddle. The molecule can desorb instead, so this doesn't rank gases by how readily they react.", "rates": [{"celsius": 400, "log10_per_second": {"r²SCAN+rVV10": 9.6, "HSE06-D3(BJ)": 9.1, "rev-vdW-DF2": 9.7, "RPBE": null, "ωB97M-V": 7.8}, "spread_in_decades": 1.9}, {"celsius": 550, "log10_per_second": {"r²SCAN+rVV10": 10.0, "HSE06-D3(BJ)": 9.7, "rev-vdW-DF2": 10.1, "RPBE": null, "ωB97M-V": 8.6}, "spread_in_decades": 1.5}, {"celsius": 700, "log10_per_second": {"r²SCAN+rVV10": 10.3, "HSE06-D3(BJ)": 10.0, "rev-vdW-DF2": 10.4, "RPBE": null, "ωB97M-V": 9.1}, "spread_in_decades": 1.3}]}]}, "states": {"about": "All of these are r²SCAN+rVV10's, unless a key names another method. An atom's number is its place in the cell, and a bonded neighbour is any atom within about 1.3 times the sum of the covalent radii, which at a saddle can be a mere contact. Energies count from the surface before the step, with any arriving gas far away. An imaginary wavenumber is from DFT's curvature along a direction that the optimiser's model gave, so its size is a lower limit. Stiff vibrations are the harmonic ones above 1300 cm⁻¹, of the atoms around the reacting bonds alone. Bader's charges are left out where their basins were doubtful, and on a slab with covalent bonds between like atoms, where their signs can mislead. Löwdin's are on another scale, and are too positive by the electrons that their orbitals miss, as their mean shows. A slab's gap and edges are those of the whole thin slab at its k-points, surface states and underside included, so they aren't the material's own. Those points omit Γ, so they can overstate even the slab's gap, and serve only to compare states. Where a molecule has no bound empty level, its LUMO is a state of its box. The dipole is the whole cell's, and is positive where its positive end is on top.", "in_order": [{"state": "the surface before the step", "is": "a minimum", "lengths_Å": {"Ga14–Cl126": 2.18}, "stiff_vibrations_per_cm": [2203], "bonded_neighbours_Å": {"Ga11": "As2 2.39, As23 2.41, As27 2.45", "Ga14": "Cl126 2.18, As31 2.44, As27 2.48, As4 2.49", "Cl126": "Ga14 2.18"}, "loewdin_charges_e": {"Ga11": 0.23, "Ga14": 0.28, "Cl126": -0.28, "mean of all atoms": 0.03}, "gap_eV": {"r²SCAN+rVV10": 1.56, "HSE06-D3(BJ)": 2.0}, "band_edges_from_the_vacuum_eV": {"r²SCAN+rVV10": {"highest_filled": -5.32, "lowest_empty": -3.76}, "HSE06-D3(BJ)": {"highest_filled": -5.54, "lowest_empty": -3.54}}, "dipole_e_Å": -0.81}, {"state": "the arriving gas", "is": "a molecule of PH₃", "lengths_Å": {"P127–H128": 1.42}, "stiff_vibrations_per_cm": [2395, 2403, 2405], "bonded_neighbours_Å": {"P127": "H128 1.42, H129 1.42, H130 1.42", "H128": "P127 1.42"}, "loewdin_charges_e": {"P127": 0.06, "H128": 0.04, "mean of all atoms": 0.05}, "homo_lumo_gap_eV": {"r²SCAN+rVV10": 6.77, "HSE06-D3(BJ)": 6.92}}, {"state": "the adsorbed complex", "is": "a minimum off the path, the lowest that was found with the gas whole, which may lie at another site", "energy_eV": -0.97, "lengths_Å": {"P127–H128": 1.41, "P127–Ga17": 2.48, "H128–As32": 2.74}, "stiff_vibrations_per_cm": [2195, 2415, 2462, 2479], "bonded_neighbours_Å": {"Ga17": "As31 2.43, As6 2.45, As35 2.48, P127 2.48", "As32": "Ga45 2.45, Ga48 2.46, As36 2.54", "P127": "H129 1.41, H130 1.41, H128 1.41, Ga17 2.48", "H128": "P127 1.41"}, "loewdin_charges_e": {"Ga17": 0.08, "As32": -0.11, "P127": 0.38, "H128": 0.08, "mean of all atoms": 0.03}, "gap_eV": {"r²SCAN+rVV10": 1.61, "HSE06-D3(BJ)": 2.06}, "dipole_e_Å": -0.49, "other_bonds_since_the_reactants": "Ga17–P127 formed"}, {"state": "the path's start", "is": "a minimum", "energy_eV": -0.35, "lengths_Å": {"H128–Cl126": 2.88, "P127–H128": 1.42, "P127–Ga11": 3.4, "Ga14–Cl126": 2.18}}, {"state": "the saddle", "is": "a saddle", "energy_eV": 1.12, "lengths_Å": {"H128–Cl126": 1.52, "P127–H128": 1.86, "P127–Ga11": 2.56, "Ga14–Cl126": 2.41}, "angles_deg": {"P127–H128–Cl126": 167, "Ga14–Cl126–H128": 99}, "imaginary_wavenumber_per_cm": 640, "stiff_vibrations_per_cm": [2194, 2299, 2327], "bonded_neighbours_Å": {"Ga11": "As2 2.44, As23 2.46, As27 2.53, P127 2.56", "Ga14": "Cl126 2.41, As31 2.42, As27 2.43, As4 2.48", "Cl126": "H128 1.52, Ga14 2.41", "P127": "H130 1.43, H129 1.43, Ga11 2.56", "H128": "Cl126 1.52"}, "loewdin_charges_e": {"Ga11": 0.15, "Ga14": 0.21, "Cl126": -0.1, "P127": -0.06, "H128": 0.18, "mean of all atoms": 0.03}, "gap_eV": {"r²SCAN+rVV10": 1.52, "HSE06-D3(BJ)": 1.98}, "dipole_e_Å": -0.69}, {"state": "the path's end", "is": "a minimum", "energy_eV": 0.72, "lengths_Å": {"H128–Cl126": 1.31, "P127–H128": 2.72, "P127–Ga11": 2.36, "Ga14–Cl126": 2.65}, "stiff_vibrations_per_cm": [2196, 2302, 2351, 2552], "bonded_neighbours_Å": {"Ga11": "P127 2.36, As2 2.46, As23 2.47, As27 2.54", "Ga14": "As31 2.40, As27 2.41, As4 2.47, Cl126 2.65", "Cl126": "H128 1.31, Ga14 2.65", "P127": "H129 1.43, H130 1.43, Ga11 2.36", "H128": "Cl126 1.31"}, "loewdin_charges_e": {"Ga11": 0.09, "Ga14": 0.2, "Cl126": -0.02, "P127": -0.05, "H128": 0.27, "mean of all atoms": 0.03}, "gap_eV": {"r²SCAN+rVV10": 1.49, "HSE06-D3(BJ)": 1.94}, "dipole_e_Å": -0.66}, {"state": "the surface after the step", "is": "a minimum", "lengths_Å": {"P127–Ga11": 2.34}, "stiff_vibrations_per_cm": [2199, 2361, 2369], "bonded_neighbours_Å": {"Ga11": "P127 2.34, As2 2.46, As23 2.47, As27 2.58", "Ga14": "As31 2.38, As27 2.39, As4 2.46", "P127": "H130 1.42, H129 1.42, Ga11 2.34"}, "loewdin_charges_e": {"Ga11": 0.11, "Ga14": 0.25, "P127": -0.06, "mean of all atoms": 0.03}, "gap_eV": {"r²SCAN+rVV10": 1.39, "HSE06-D3(BJ)": 1.84}, "band_edges_from_the_vacuum_eV": {"r²SCAN+rVV10": {"highest_filled": -5.28, "lowest_empty": -3.89}, "HSE06-D3(BJ)": {"highest_filled": -5.5, "lowest_empty": -3.66}}, "dipole_e_Å": -0.76}, {"state": "the leaving gas", "is": "a molecule of HCl", "lengths_Å": {"H128–Cl126": 1.28}, "stiff_vibrations_per_cm": [2974], "bonded_neighbours_Å": {"Cl126": "H128 1.28", "H128": "Cl126 1.28"}, "loewdin_charges_e": {"Cl126": -0.19, "H128": 0.28, "mean of all atoms": 0.05}, "homo_lumo_gap_eV": {"r²SCAN+rVV10": 7.77, "HSE06-D3(BJ)": 8.29}}]}, "structures": {"about": "Positions in Å of the reacting groups and the atoms that hold them, with the vacuum along +z. The slab is periodic in its plane, so two bonded atoms may be printed a cell apart. The minima and saddles are r²SCAN+rVV10's.", "the path's start": "As2 8.01 1.25 15.62; As4 8.02 6.83 15.21; Ga11 9.57 1.85 13.88; Ga14 10.07 6.11 14.00; As23 10.15 0.01 12.43; As27 10.08 3.97 12.76; As31 10.14 7.97 12.42; Cl126 11.81 6.19 15.32; P127 12.21 2.05 16.02; H128 11.94 3.31 15.42; H129 10.98 2.02 16.73; H130 11.70 1.29 14.92", "the saddle": "As2 7.96 1.21 15.65; As4 8.03 6.82 15.20; Ga11 9.78 1.85 14.15; Ga14 9.97 6.04 13.85; As23 10.18 0.05 12.52; As27 10.01 3.90 12.70; As31 10.18 7.99 12.42; Cl126 11.89 5.99 15.31; P127 11.55 2.69 15.79; H128 11.87 4.51 15.65; H129 10.37 3.50 15.75; H130 11.98 3.14 14.50", "the path's end": "As2 7.98 1.24 15.64; As4 8.02 6.83 15.19; Ga11 9.92 1.81 14.25; Ga14 9.84 6.04 13.73; As23 10.14 0.08 12.50; As27 10.05 3.86 12.74; As31 10.17 8.02 12.40; Cl126 11.97 5.81 15.29; P127 11.72 1.83 15.77; H128 11.94 4.50 15.30; H129 11.14 2.86 16.56; H130 12.62 2.71 15.09"}, "notes_on_the_results": {"doubts": ["The path's start lies 0.63 eV above the adsorbed complex. No path up to it was converged, so a higher saddle may lie there. Or a much easier way may start from that complex.", "In the adsorbed complex, from which the barrier counts, the gas is bonded to Ga17 and not to the reacting site. It binds there by 0.97 eV in r²SCAN+rVV10, so much of that value may be its release, and not the reaction's own barrier.", "This path's product lies 0.6 eV above the lowest that was found in r²SCAN+rVV10, so the rise to it is this path's alone, and the step's may be far lower."]}, "run_times": ["relaxations with the learned potential PET-MAD and D3(BJ) (126 atoms): 34 s on 8 vCPUs (AMD EPYC).", "search for the step's paths with the learned potential PET-MAD and D3(BJ), 2 runs (130 atoms): 1,097 to 2,006 s each on 16 vCPUs (AMD EPYC, Intel Xeon).", "r²SCAN+rVV10 relaxation in our DFT code, with the learned potential PET-MAD choosing the steps, 15 runs (126 to 130 atoms): 77 to 603 s each on 16 vCPUs (AMD EPYC, Intel Xeon).", "r²SCAN+rVV10 single point in our DFT code, with a search for lower electronic states, 22 runs (126 to 130 atoms): 185 to 598 s each on 16 vCPUs (AMD EPYC, AMD EPYC 9755, Intel Xeon).", "r²SCAN+rVV10 relaxation of a molecule in our DFT code, with the learned potential PET-MAD choosing the steps, 4 runs (2 to 4 atoms): 12 to 23 s each on 8 vCPUs (AMD EPYC, Intel Xeon).", "r²SCAN+rVV10 single point of a molecule in our DFT code, with a search for lower electronic states, 3 runs (2 to 4 atoms): 15 to 19 s each on 8 vCPUs (AMD EPYC, Intel Xeon).", "r²SCAN+rVV10 search for saddles and their ends in our DFT code, with the learned potential PET-MAD choosing the steps, 2 runs (130 atoms): 1,565 to 51,300 s each on 16 vCPUs (Intel Xeon).", "rev-vdW-DF2 single point of a molecule in our DFT code, with a search for lower electronic states, 3 runs (2 to 4 atoms): 9 to 22 s each on 8 vCPUs (AMD EPYC).", "RPBE single point of a molecule in our DFT code, with a search for lower electronic states, 3 runs (2 to 4 atoms): 6 to 13 s each on 8 vCPUs (AMD EPYC, Intel Xeon).", "HSE06-D3(BJ) single point of a molecule in our DFT code, with a search for lower electronic states, 3 runs (2 to 4 atoms): 10 to 24 s each on 8 vCPUs (AMD EPYC).", "ωB97M-V single point of a molecule in our DFT code, with a search for lower electronic states, 3 runs (2 to 4 atoms): 29 to 39 s each on 8 vCPUs (AMD EPYC).", "rev-vdW-DF2 single point in our DFT code, with a search for lower electronic states, 3 runs (126 to 128 atoms): 169 to 512 s each on 16 vCPUs (AMD EPYC, Intel Xeon).", "RPBE single point in our DFT code, with a search for lower electronic states, 3 runs (126 to 128 atoms): 164 to 261 s each on 16 vCPUs (AMD EPYC, Intel Xeon).", "HSE06-D3(BJ) single point in our DFT code, with a search for lower electronic states, 3 runs (126 to 128 atoms): 33 to 45 s each on one H100.", "ωB97M-V single point in our DFT code, with a search for lower electronic states, 3 runs (126 to 128 atoms): 91 to 103 s each on one H100.", "rev-vdW-DF2 single points on 4 structures in our DFT code, with a search for lower electronic states, 2 runs (130 atoms): 543 to 899 s each on 16 vCPUs (AMD EPYC, Intel Xeon).", "RPBE single points on 4 structures in our DFT code, with a search for lower electronic states, 2 runs (130 atoms): 658 to 1,083 s each on 16 vCPUs (AMD EPYC, AMD EPYC 9755).", "HSE06-D3(BJ) single points on 4 structures in our DFT code, with a search for lower electronic states (130 atoms): 155 s on one H100.", "ωB97M-V single points on 4 structures in our DFT code, with a search for lower electronic states (130 atoms): 441 s on one H100.", "r²SCAN+rVV10 force constants by finite differences in our DFT code, 10 runs (126 to 130 atoms): 878 to 3,127 s each on 16 vCPUs (AMD EPYC, Intel Xeon, Intel Xeon 6975P-C).", "r²SCAN+rVV10 force constants by finite differences in our DFT code, 3 runs (2 to 4 atoms): 25 to 36 s each on 8 vCPUs (AMD EPYC, AMD EPYC 9755).", "HSE06-D3(BJ) single points on 4 structures in our DFT code, with a search for lower electronic states (130 atoms): 9,934 s on 16 vCPUs (AMD EPYC).", "a run of our DFT code that needed more memory (128 atoms): 1,226 s on 16 vCPUs (AMD EPYC).", "ωB97M-V single points on 4 structures in our DFT code, with a search for lower electronic states (130 atoms): 7,323 s on 32 vCPUs (AMD EPYC).", "search for the lowest product with the learned potential PET-MAD and D3(BJ) (130 atoms): 296 s on 16 vCPUs (AMD EPYC)."]}